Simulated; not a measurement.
{"formula": "SnGe3Te4", "space_group": "R3m", "property": "dielectric response", "method": {"name": "r²SCAN perturbation theory for the field, and r²SCAN+rVV10 finite displacements for the vibrations, at 0 K", "program": "dft", "known_error": "In our tests against measurements, in r²SCAN, electronic permittivities were typically 5% off (81 crystals)."}, "notes": ["The remaining notes are on the crystal's structure and ground state.", "The ground state's two gaps alone don't show whether spin–orbit coupling has inverted the bands."], "caution": "Some of these results are doubtful; see the notes after them.", "values": {"static_permittivity": null, "electronic_permittivity": null, "ionic_permittivity": null, "refractive_index": null, "principal_refractive_indices": null, "birefringence": null, "reflectance_below_the_gap": null, "electronic_polarisability_Å3_per_formula_unit": null, "static_permittivity_tensor": null, "electronic_permittivity_tensor": null, "born_charges_e": null, "infrared_active_frequencies_cm-1": null, "permittivity_that_each_adds": null, "other_optical_frequencies_cm-1": null, "highest_polar_longitudinal_frequency_cm-1": null}, "structure": {"cell": {"a": 8.494, "c": 11.069}, "sites": [["Sn", "3a", 0, 0, 0], ["Ge", "9b", 0.1666, 0.8334, 0.315], ["Te", "3a", 0, 0, 0.5189], ["Te", "9b", 0.1694, 0.8306, 0.8517]], "relaxed_in": "r²SCAN+rVV10", "starting_structure": "an ordered model of a disordered alloy, made by putting other elements into a structure from the Materials Project or the Crystallography Open Database and relaxing it with the learned potential PET-OMat"}, "ground_state": {"method": "r²SCAN+rVV10", "program": "dft", "energy_above_hull_meV_per_atom": 38, "magnetic_order": "none"}, "notes_on_the_results": {"notes": ["The numbers that follow are only as calculated, and are too unsure to count as results. In r²SCAN+rVV10 the gap is only 0.10 eV, which is too small for us to rely on the response to a field.", "Electronic permittivity ε∞, with the ions held: 37.60 in the plane of a and b and 31.64 along c, with a mean of 35.61. Well below the gap and above the vibrations, the mean gives a refractive index of 5.968, and the birefringence is 0.507, with the lower index for a field along c. The least direct gap is only 0.10 eV in r²SCAN, whose gaps are usually too narrow, so the electronic permittivity and the figures that follow from it may be too large. In our tests r²SCAN's ε∞ was 7% above measurement in GaAs, but 29% in Cu₂O, whose band edge has d states.", "Born charges in e, as means over directions: Sn +6.08 (principal values +5.34, +6.44 and +6.44), Ge +4.04 (principal values +2.32, +4.53 and +5.26), Te1 −4.25 (principal values −5.22, −5.22 and −2.32), Te2 −4.64 (principal values −5.40, −5.38 and −3.15). For a shift and a field along c they are +5.34, +2.32, −2.32 and −3.33.", "Static permittivity, with the ions free and the cell held: 99.0 in the plane of a and b and 44.1 along c, with a mean of 80.7. Of the 45.1 that the ions add to the mean permittivity, 22.2 comes from the vibration at 90 cm⁻¹ (kinetic energy 60% Ge and 40% Te), 8.58 from that at 106 cm⁻¹ (66% Ge and 33% Te) and 5.88 from that at 44 cm⁻¹ (47% Sn, 41% Te and 12% Ge). The polar vibrations' mean frequency, weighted by what each adds and taken over inverse squares, is 76 cm⁻¹.", "Optical vibrations at Γ, without the longitudinal shift, in cm⁻¹: 44* (×2), 49*, 53, 54* (×2), 68*, 74* (×2), 90* (×2), 92, 106* (×2), 109*, 112* (×2), 130*, 134* (×2), 146*. Those marked * are infrared-active. The lowest optical vibration's kinetic energy is 47% Sn, 41% Te and 12% Ge, and the highest one's 65% Ge and 34% Te. With the field that a long polar wave brings, the highest frequency in any direction is 159 cm⁻¹, and that vibration's kinetic energy is 55% Ge and 38% Te.", "Spin–orbit coupling may invert the bands, and these values, which leave it out, could then be far off.", "The remaining notes are on the crystal's structure and ground state.", "In r²SCAN+rVV10, a gap as narrow as this crystal's is often half the real one, or less."]}, "run_times": {"this_property": ["r²SCAN+rVV10 finite-difference Γ-point phonons with their ground state (8 atoms, 196 k-points): 7 s on one H100 GPU.", "r²SCAN DFPT permittivity and Born charges with their ground state (8 atoms, 196 k-points, 2,000-point k-mesh for the density and further k-points of its own for the field's response): 80 s on 16 vCPUs (AMD EPYC).", "Together these used 21 vCPU-minutes and 7 s of an H100."]}}